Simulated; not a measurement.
{"formula": "C14H14BrNO5", "space_group": "P2_1", "property": "point defect", "of": {"defect": "C vacancy", "site_is_one_of": [["C", "2a", 0.0278, 0.0076, 0.2161], ["C", "2a", 0.0193, 0.5814, 0.5938], ["C", "2a", 0.0477, 0.5, 0.0549], ["C", "2a", 0.1031, 0.9866, 0.0381], ["C", "2a", 0.1238, 0.5135, 0.8762], ["C", "2a", 0.1411, 0.9925, 0.1754], ["C", "2a", 0.1611, 0.513, 0.0141], ["C", "2a", 0.1722, 0.6537, 0.6938], ["C", "2a", 0.2383, 0.5276, 0.8217], ["C", "2a", 0.2776, 0.3315, 0.7823], ["C", "2a", 0.2804, 0.6722, 0.6302], ["C", "2a", 0.326, 0.4769, 0.5997], ["C", "2a", 0.3957, 0.3448, 0.7239], ["C", "2a", 0.4278, 0.1506, 0.6805]]}, "method": {"name": "DD-RSH-CAM supercell at one k-point, with the atoms held where r²SCAN+rVV10 left them after a search in PBEsol, and corrected for its size", "program": "VASP 6.6.1, with our DFT code for the band gap and the permittivities, and pydefect 0.10.1 for the correction"}, "notes": ["Only the nearest neighbours are listed, so longer bonds may be left out.", "In our tests on nine oxides of Zn, Cd or main-group metals, DD-RSH-CAM's gap was always wider than the measured one, by 0.7 eV on average. So this gap may be too wide, and levels may lie nearer one edge or both than is given."], "caution": "Some of these results are doubtful; see the notes after them.", "values": {"host_band_gap_eV": 4.96, "stable_charges": [0], "transition_levels": []}, "structure": {"cell": {"a": 9.898, "b": 6.979, "c": 11.004, "beta": 116.38}, "sites": [["C", "2a", 0.0278, 0.0076, 0.2161], ["C", "2a", 0.0193, 0.5814, 0.5938], ["C", "2a", 0.0477, 0.5, 0.0549], ["C", "2a", 0.1031, 0.9866, 0.0381], ["C", "2a", 0.1238, 0.5135, 0.8762], ["C", "2a", 0.1411, 0.9925, 0.1754], ["C", "2a", 0.1611, 0.513, 0.0141], ["C", "2a", 0.1722, 0.6537, 0.6938], ["C", "2a", 0.2383, 0.5276, 0.8217], ["C", "2a", 0.2776, 0.3315, 0.7823], ["C", "2a", 0.2804, 0.6722, 0.6302], ["C", "2a", 0.326, 0.4769, 0.5997], ["C", "2a", 0.3957, 0.3448, 0.7239], ["C", "2a", 0.4278, 0.1506, 0.6805], ["H", "2a", 0.1506, 0.7959, 0.7241], ["H", "2a", 0.1904, 0.9706, 0.0053], ["H", "2a", 0.1776, 0.2586, 0.7071], ["H", "2a", 0.2286, 0.7579, 0.5379], ["H", "2a", 0.2581, 0.9839, 0.2498], ["H", "2a", 0.2276, 0.4038, 0.5221], ["H", "2a", 0.278, 0.5251, 0.0879], ["H", "2a", 0.3403, 0.596, 0.8974], ["H", "2a", 0.3243, 0.0851, 0.6056], ["H", "2a", 0.3797, 0.7506, 0.7015], ["H", "2a", 0.4086, 0.4915, 0.5594], ["H", "2a", 0.4733, 0.0349, 0.1388], ["H", "2a", 0.48, 0.054, 0.7668], ["H", "2a", 0.5063, 0.1707, 0.6364], ["O", "2a", 0.0289, 0.0838, 0.5281], ["O", "2a", 0.0733, 0.0118, 0.3549], ["O", "2a", 0.3116, 0.0267, 0.8759], ["O", "2a", 0.4143, 0.2624, 0.0141], ["O", "2a", 0.4641, 0.913, 0.177], ["N", "2a", 0.3374, 0.1973, 0.8999], ["Br", "2a", 0.0993, 0.5059, 0.2432]], "relaxed_in": "r²SCAN+rVV10", "starting_structure": "a measured one from the Crystallography Open Database"}, "ground_state": {"method": "r²SCAN+rVV10", "program": "our DFT code", "energy_above_hull_meV_per_atom": 320, "magnetic_order": "none"}, "notes_on_the_results": {"notes": ["Charges from +2 to −2 were calculated, in a supercell of 140 atoms whose images lie 11.1 Å apart. There, at one mean-value k-point, away from Γ, VASP relaxed nine defect structures with PBEsol, and then, with r²SCAN+rVV10, the best at each charge that the defect held. A relaxation stops, often at its first step in the second functional, once it is predicted to gain under 4 meV more in the first or 8 meV in the second, and that gain is counted. One that runs out of steps may have up to 50 meV left. The size correction (after Kumagai and Oba) uses a static permittivity of 2.8 to 3.6 by axis. Of the 14 sites that C has, only three were calculated.", "VASP then ran DD-RSH-CAM on one of the defect's structures and on the perfect cell, with the atoms held. Those are the states that were stable in r²SCAN or might become so, and the hybrid hasn't tested any other charge. The valence-band top is the perfect cell's highest level, moved by r²SCAN's step from its k-point to the true top, and the gap of 5.0 eV is DD-RSH-CAM's by our DFT code. DD-RSH-CAM's share of exact exchange falls from 100% at short range to 37% at long range, which is the inverse of the crystal's electronic permittivity, and is half way between at 0.4 Å.", "The defect is neutral at every Fermi level, with no level found in the gap. No positive state was found to be stable in the gap. No negative state was found to be stable in the gap.", "Counting from the valence-band top, the study from r²SCAN+rVV10's energies, in HSE06's gap of 2.9 eV, has no level in the gap.", "At a charge of 0, one H atom nearby moves 1.9 Å, into the empty site, and then has 1 C at 1.09 Å, while 3 other H atoms move 1.0 to 1.9 Å, and 4 atoms have between them formed 1 C–H bond of 1.10 Å and 1 C–C bond of 1.56 Å.", "At a charge of 0, DD-RSH-CAM leaves a force of 1.5 eV/Å, net of any in the perfect cell, on an atom, so that state might gain up to some tenths of an eV by relaxing.", "It didn't settle on every site, so a lower one may have been missed.", "The remaining notes are on the crystal's structure and ground state.", "In our tests on crystals of molecules, so narrow a gap in r²SCAN+rVV10 was typically 25 to 40% narrower than HSE06's, which may itself be too narrow."], "on_the_method": {"known_error": "This sort of defect wasn't checked systematically, but donors' levels deeper than 0.1 eV were 0.4 eV from measured ones on average, and anion vacancies' 0.2 eV."}}, "run_times": {"this_property": ["Our DFT code, r²SCAN DFPT permittivity and Born charges with their ground state (70 atoms, 24 k-points, further k-points of its own for the field's response): 63 s on 16 vCPUs (Intel Xeon).", "Our DFT code, RPA@r²SCAN dielectric matrix at one q-point with its ground state (70 atoms, 2 k-points, 2,840 empty bands, 100 eV screening cutoff): 4.9 min on 16 vCPUs (Intel Xeon).", "Our DFT code, DD-RSH-CAM single point (70 atoms, 18 k-points): 4.1 min on 32 vCPUs (AMD EPYC).", "Our DFT code, DD-RSH-CAM's screened stand-in single point with band energies (70 atoms, 18 k-points, bands at 2 k-points): 3.7 min on 32 vCPUs (AMD EPYC).", "Our DFT code, r²SCAN single point, 2 runs (70 atoms): 9 s (18 k-points) and 46 s (60 k-points) on 16 vCPUs.", "Our DFT code, r²SCAN single point with band energies, 3 runs (70 atoms): from 22 s (45 k-points, bands at 4 k-points) to 40 s (18 k-points, bands at 23 k-points) on 16 vCPUs, summing to 92 s.", "Our DFT code, HSE06 single point with band energies (70 atoms, 18 k-points, bands at 2 k-points): 4.7 min on 32 vCPUs (Intel Xeon).", "Our DFT code, r²SCAN DFPT Γ-point phonons, permittivity and Born charges with their ground state (70 atoms, 24 k-points, further k-points of its own for the field's response): 4.3 min on 16 vCPUs (AMD EPYC).", "pydefect, finite-size charge corrections, 6 runs: 2 to 3 s each on 4 vCPUs, summing to 14 s.", "Its runs, timed or not, include those on the perfect crystal, and the semilocal search for the defect's structures."]}}